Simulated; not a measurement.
{"formula": "W2B", "space_group": "I4/mcm", "property": "Bader charges", "method": {"name": "r²SCAN, with Bader's analysis of the density", "program": "our DFT code", "known_error": "In our tests on over 100 crystals, our DFT code's and VASP's mean charges of an element differed by 0.01 e in the median, and by about 0.3 e at most, in perchlorates, where our DFT code's match a calculation with all the electrons."}, "notes": ["A Bader charge is not an oxidation state: in a salt it's usually smaller, and in an alloy it also counts how the atoms share the space.", "Our own script averages the atoms' charges, and gives any maximum of the density on a bond between two like atoms of a non-metal or metalloid to those atoms.", "Electrons between the atoms, as in an electride, count as an atom's unless the density has a maximum there.", "The values leave out spin–orbit coupling."], "structure": {"cell": {"a": 5.561, "c": 4.758}, "sites": [["W", "8h", 0.1699, 0.6699, 0], ["B", "4a", 0, 0, 0.25]], "relaxed_in": "r²SCAN", "starting_structure": "a measured one from the Crystallography Open Database"}, "values": {"mean_charges_e": {"W": 0.53, "B": -1.06}, "mean_basin_volumes_Å3": {"W": 13.8, "B": 9.1}}, "ground_state": {"method": "r²SCAN", "program": "our DFT code", "energy_above_hull_meV_per_atom": 0, "magnetic_order": "none"}, "run_times": {"this_property": ["Our DFT code, r²SCAN single point with Bader charges (6 atoms, 11×11×11 k-mesh): 33 s on 4 vCPUs (Intel Xeon)."]}}